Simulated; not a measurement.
{"formula": "BaIBr", "space_group": "Pnma", "property": "band gap", "method": {"name": "HSE06, without phonons or spin–orbit coupling, but for the values that name the coupling", "program": "dft", "known_error": "In our tests on ten ionic halides to which it gave 4 to 6 eV, HSE06 was 1.1 to 2.6 eV narrower than the measured band gap."}, "notes": ["The change that spin–orbit coupling makes to the gap is from HSE06 made self-consistent with it."], "values": {"band_gap_eV": 4.44, "gap_type": "direct", "valence_top_at": "Γ", "conduction_bottom_at": "Γ", "least_direct_gap_eV": 4.44, "band_gap_with_spin_orbit_eV": 4.15, "least_direct_gap_with_spin_orbit_eV": 4.15}, "measured": ["Measured: band gap 5.58 eV (measured exciton peak).", "Measured: optical gap 5.35 eV (exciton peak in VUV luminescence excitation spectrum).", "Measured: optical gap 5.3 eV (78 K)."], "structure": {"cell": {"a": 8.691, "b": 5.059, "c": 10.067}, "sites": [["Ba", "4c", 0.2298, 0.25, 0.1252], ["I", "4c", 0.4716, 0.25, 0.8303], ["Br", "4c", 0.3561, 0.25, 0.4341]], "relaxed_in": "r²SCAN+rVV10", "starting_structure": "a calculated one from the Materials Project"}, "ground_state": {"method": "r²SCAN+rVV10", "program": "dft", "energy_above_hull_meV_per_atom": 0, "band_gap_eV": 3.87, "band_gap_with_spin_orbit_eV": 3.61, "magnetic_order": "none"}, "run_times": {"this_property": ["HSE06 single point with band energies (12 atoms, 18 k-points, bands at 6 k-points): 25 s on 16 vCPUs (Intel Xeon).", "HSE06 single point (12 atoms, 8 k-points): 8 s on 16 vCPUs (Intel Xeon).", "HSE06+SOC single point (12 atoms, 8 k-points): 34 s on 16 vCPUs (AMD EPYC).", "Together these used 18 vCPU-minutes."]}}